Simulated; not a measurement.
{"formula": "Ti2Pd2Sn", "space_group": "Cmcm", "property": "magnetic ground state among collinear orders", "method": {"name": "r²SCAN", "program": "dft", "known_error": "On metals with no moment on V to Ni or in an f shell in our tests, it told rightly whether a magnet has a net moment or is an antiferromagnet in 4 of 7, gave moments to 7 of 18 that have no magnetic order, and made weak magnets' moments several times too large. Its competing phases and elements may have used any of our builds. Put on one zero, their energies agreed within 0.13 meV per atom in nine of ten, but about one magnetic run in fifty ended in another state."}, "notes": ["The moments are spins alone, and a site's is that within a sphere whose radius is about 0.4 of its atom's shortest bond.", "A label such as Ti1 counts that element's sites, in the structure's order.", "The values with spin–orbit coupling rest on a further run, with no atom moved and the spins started along c. All the others leave it out.", "The polarisation is averaged over about 0.1 eV.", "r²SCAN can give a metal moments that are too large, or that the real one lacks, and can choose the wrong order."], "caution": "Some of these results are doubtful; see the notes after them.", "values": {"magnetic_order": "ferromagnetic", "kind_of_order_is_decided_in_this_method": true, "net_moment_μB_per_formula_unit": 2.1, "magnetisation_T": 0.29, "site_moments_μB": {"Ti1": 0.78, "Ti2": 0.88, "Pd2": 0.05}, "spin_polarisation_at_fermi_level_percent": 23, "with_spin_orbit": {"sizes_of_spin_moments_μB": {"Ti": 0.82}, "net_spin_moment_μB_per_formula_unit": 2.08}, "without_it_on_the_same_k_points": {"sizes_of_spin_moments_μB": {"Ti": 0.83}, "net_spin_moment_μB_per_formula_unit": 2.08}, "list_of_orders": [{"order": "parallel spins", "energy_meV_per_magnetic_atom": 0}, {"order": "spins opposed in none of the Ti1–Ti1 pairs at 2.78 Å, none of the Ti2–Ti2 pairs at 2.86 Å, none of the Ti1–Ti1 pairs at 3.93 Å and all of the Ti1–Ti2 pairs at 4.18 Å", "energy_meV_per_magnetic_atom": 7.4}, {"order": "spins opposed in none of the Ti1–Ti1 pairs at 2.78 Å, half of the Ti2–Ti2 pairs at 2.86 Å, all of the Ti1–Ti1 pairs at 3.93 Å and all of the Ti1–Ti2 pairs at 4.18 Å", "energy_meV_per_magnetic_atom": 21}, {"order": "spins opposed in all of the Ti1–Ti1 pairs at 2.78 Å, none of the Ti2–Ti2 pairs at 2.86 Å, none of the Ti1–Ti1 pairs at 3.93 Å and none of the Ti1–Ti2 pairs at 4.18 Å (0.3 to 0.9 μB on Ti)", "energy_meV_per_magnetic_atom": 64}]}, "structure": {"cell": {"a": 3.931, "b": 20.402, "c": 4.146}, "sites": [["Ti", "4c", 0, 0.0454, 0.25], ["Ti", "4c", 0, 0.2501, 0.25], ["Pd", "4c", 0, 0.4545, 0.25], ["Pd", "4c", 0, 0.6492, 0.25], ["Sn", "4c", 0, 0.8547, 0.25]], "relaxed_in": "r²SCAN", "starting_structure": "a calculated one from the Alexandria database"}, "ground_state": {"method": "r²SCAN", "program": "dft", "energy_above_hull_meV_per_atom": 58}, "notes_on_the_results": {"notes": ["By their coarse meshes of k-points, the list's energies can be several meV off.", "This is the lowest state found from 22 collinear starts. The list's distances and energies, per Ti, are from rougher runs with fewer k-points, on the structure relaxed from parallel spins. With the full k-points, and relaxed only where that promised a gain, the best other state lies 6.9 meV per Ti higher. The list leaves out further states, from +23 up."]}}